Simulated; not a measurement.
{"fragment": "CpH", "formula": "C5H6", "abbreviations": {"CpH": "cyclopentadiene, C5H6"}, "face": "MnP-type RhSi(011)", "about": "Part of a network of reactions for the thermal atomic layer deposition of RhSi on itself. The slab was cut from the crystal at rev-vdW-DF2's lattice (a = 5.570, b = 3.107, c = 6.393 Å), and is 7.0 Å thick, with its lowest 50% of atoms held and Si outermost. In rev-vdW-DF2 it had the lowest surface energy of 38 endings of 9 low-index faces that aren't polar, each in its smallest cell, at chemical potentials midway between those of the film's equilibria with its two neighbouring solids. In rev-vdW-DF2's tests of this slab with Cl, CO and an adatom, a finer k-mesh than the energies' moved an energy of adsorption by up to 0.02 eV (1.2%), and more held layers by 0.05 eV (3.8%), where the percentages are of those energies' mean size. The film is taken to be this form of the crystal, though it may grow in another, or be amorphous.", "method": "Plane-wave PAW DFT. rev-vdW-DF2 made the structures and vibrations, from starts that learned potentials proposed, and r²SCAN+rVV10, optB88-vdW and RPBE are single points on those structures. optB88-vdW is close kin to rev-vdW-DF2, so their agreement shows little, and RPBE has no dispersion, so it binds large fragments too weakly. A star marks what is adsorbed. Each fragment is alone in its cell on a clean face, where a film that grows is crowded and rough. Energies are electronic, with no zero-point energy unless they say so. The slab is Rh48Si48, with its lowest 48 atoms held, in a cell of 1.58 nm² by 25 Å, with a dipole correction. Its k-mesh is 2×2 shifted for structures and 2×2 shifted for energies, which are extrapolated from a Gaussian smearing of 0.2 eV. Each energy had a search for lower electronic states. rev-vdW-DF2's also tested for a magnet, and the other methods have spin only where it found one. Free molecules and solids were relaxed in rev-vdW-DF2 too, in cells and meshes of their own, and each method has one cutoff for them and the slab. Atoms count as bonded within 1.22 times the sum of their covalent radii plus 0.1 Å, and hollows of different stacking aren't told apart. Wavenumbers are with the slab held still, so by the reduced mass the stretch of a bond to one of its atoms is too low, by up to about half where that atom is much the lighter.", "search": "The learned potential PET-MAD relaxed 112 starts, which were made by docking it at random sites. It then tried 96 changes to the lowest. Another learned potential relaxed 144 more starts. DFT relaxed 3 of the proposed structures.", "known_errors": ["Against 9 binding energies of H, O and small molecules on Ru, Rh and Ir, derived from measurements, the mean absolute error was 0.33 eV (29% of the mean size) in rev-vdW-DF2, 0.49 (43%) in r²SCAN+rVV10, 0.33 (29%) in optB88-vdW and 0.29 (25%) in RPBE. In rev-vdW-DF2, all of them were too strong. RPBE's error is mostly that of NH₃ and two alkanes, which it binds too weakly or not at all. In rev-vdW-DF2, 7 differences between them of over 0.2 eV (0.61 on average) were 25% off, and 100% had the right sign. So rev-vdW-DF2 missed our pass mark (0.2 eV and 25%, with differences under 50% off and 85% right in sign). Trends between faces are barely tested. No measured case had a halogen, a precursor or a large ligand, or was on Mo or a compound.", "A random 75 early fragments were searched again, about three times as hard and from another seed. In rev-vdW-DF2 that found a state over 0.1 eV lower (3% of a mean formation energy) in 6 of them, by at most 0.8 eV. The larger ones among them had had about 50 to 65 starts on PET-MAD, where later ones have 112."], "adsorption_energy_eV": {"reaction": "CpH(g) → CpH*", "rev-vdW-DF2": -1.77, "r²SCAN+rVV10": -2.01, "optB88-vdW": -1.75, "RPBE": -0.64, "range": "1.37 eV, 89% of their mean size (0.26 eV without RPBE)", "signs": "agree"}, "formation_energy_eV": {"reaction": "5 CH4(g) → CpH* + 7 H2(g)", "rev-vdW-DF2": 4.23, "r²SCAN+rVV10": 4.76, "optB88-vdW": 4.22, "RPBE": 5.86, "range": "1.64 eV, 34% of their mean size (0.54 eV without RPBE)", "signs": "agree"}, "desorption": {"about": "Whole, by detailed balance with an ideal gas, assuming that every collision sticks with no barrier, on 15 sites a nm². It may react sooner. The adsorbate's atoms vibrate harmonically on a rigid slab, with imaginary modes and those under 50 cm⁻¹ raised to that, which understates the entropy of what is loosely bound.", "°C": [200, 300, 400], "rev-vdW-DF2_zero_point_change_on_adsorbing_eV": 0.06, "free_energy_of_adsorption_at_10_Pa_eV": {"rev-vdW-DF2": [-0.34, -0.05, 0.23], "r²SCAN+rVV10": [-0.57, -0.29, 0.0], "optB88-vdW": [-0.32, -0.03, 0.25]}, "log10_rate_constant_per_s": {"rev-vdW-DF2": [0.4, 3.5, 5.7], "r²SCAN+rVV10": [-2.1, 1.4, 3.9], "optB88-vdW": [0.6, 3.7, 5.8], "range": [2.7, 2.3, 1.9]}, "unbound_at_this_structure_or_too_weakly_bound_for_a_rate_in": ["RPBE"]}, "in_rev-vdW-DF2": {"bonded": "C to 1 Rh (×2); C to 1 Si (×2)", "bonds_to_the_slab_Å": {"C1–Rh(s)": [2.5], "C3–Rh(s)": [2.41], "C5–Si(s)": [1.93], "C10–Si(s)": [1.93]}, "own_bonds_Å": {"C1–C3": 1.39, "C3–C5": 1.51, "C5–C7": 1.56, "C1–C10": 1.51, "C7–C10": 1.55}, "bader_charge_e": -1.14, "bader_charges_e": {"C1": -0.1, "C3": -0.09, "C5": -0.59, "C7": 0.04, "C10": -0.58}, "work_function_eV": {"clean": 4.84, "with_it": 4.5}, "d_band_centre_of_the_bonded_atoms_when_clean_eV": -2.07, "largest_move_of_a_slab_atom_Å": 0.28, "wavenumbers_cm-1": "104 155 194 237 267 375 504 610 691 747 759 857 861 892 899 940 990 1014 1042 1068 1149 1177 1220 1249 1308 1419 1436 2925 2965 2978 2992 3080 3099", "poses_and_their_eV_above_it_on_the_structures_mesh": [["C to 1 Rh (×2); C to 1 Si (×2)", 0.0], ["C to 1 Rh (×2); C to 1 Si (×2)", 0.17], ["C to 1 Si (×2)", 0.27]], "structure_Å": "C1 0.00 0.00 1.83; H2 0.15 -1.08 1.82; C3 1.02 0.94 1.74; H4 2.08 0.69 1.72; C5 0.51 2.33 2.03; H6 1.14 2.90 2.73; C7 -0.94 2.09 2.56; H8 -1.65 2.85 2.21; H9 -0.92 2.12 3.66; C10 -1.33 0.66 2.11; H11 -1.96 0.11 2.82; Rh(s) 0.39 0.62 -0.56; Si(s) 0.54 3.04 0.23; Si(s) -1.90 0.50 0.27"}, "run_times": ["a search for a fragment's poses with the learned potential PET-MAD (107 atoms): 566 s on 16 vCPUs (AMD EPYC).", "relaxations with a learned potential, and not DFT (107 atoms): 21 s on one shared H100.", "rev-vdW-DF2 relaxation of a slab, 4 runs (96 to 107 atoms): 34 to 364 s each on 16 vCPUs (AMD EPYC, Intel Xeon).", "rev-vdW-DF2 single point on a slab, with a search for lower electronic states, 3 runs (96 to 107 atoms): 30 to 238 s each on 16 vCPUs (AMD EPYC).", "r²SCAN+rVV10 single point on a slab, with a search for lower electronic states, 2 runs (96 to 107 atoms): 137 to 138 s each on 16 vCPUs (AMD EPYC).", "optB88-vdW single point on a slab, with a search for lower electronic states, 2 runs (96 to 107 atoms): 26 to 41 s each on 16 vCPUs (AMD EPYC).", "RPBE single point on a slab, with a search for lower electronic states, 2 runs (96 to 107 atoms): 19 to 29 s each on 16 vCPUs (AMD EPYC).", "rev-vdW-DF2 force constants of an adsorbate by finite differences in the DFT code, 2 runs (107 atoms): 713 to 726 s each on 16 vCPUs (AMD EPYC)."]}